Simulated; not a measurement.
{"formula": "Tl4ThTe4", "space_group": "C2/m", "property": "refractive index and optical absorption", "method": {"name": "r²SCAN+rVV10 by independent particles, moved to HSE06's gap, without excitons, local fields, phonons or spin–orbit coupling", "program": "dft", "known_error": "In our tests on 54 crystals with direct gaps over 1.2 eV, it missed the refractive index measured below the gap by 3% on average, while Abbe numbers were about a quarter too high, and absorption near the edge was often only half the measured."}, "notes": ["If p, d or f levels of Tl and Te form a band edge, spin–orbit coupling mixes them, which can brighten a weak or forbidden transition, though not one that parity forbids, and can shrink the spread between polarisations.", "The onsets share the error of HSE06's gap. In our tests on 56 compounds of Tl, Pb or Bi, HSE06 without spin–orbit coupling missed the measured gap by 0.5 eV on average, and was usually too wide.", "Coordinates of k are in the reciprocal axes of the conventional cell.", "The remaining notes are on the crystal's structure and ground state.", "The gap in r²SCAN+rVV10 is typically 20 to 30% too narrow, by our tests.", "With spin–orbit coupling a gap in r²SCAN+rVV10 is usually too narrow, so it needn't be nearer the real one than the gap without."], "caution": "Some of these results are doubtful; see the notes after them.", "structure": {"cell": {"a": 14.793, "b": 4.615, "c": 10.99, "beta": 119.44}, "sites": [["Tl", "4i", 0.1892, 0, 0.7507], ["Tl", "4i", 0.4244, 0, 0.5953], ["Th", "2a", 0, 0, 0], ["Te", "4i", 0.1755, 0, 0.3093], ["Te", "4i", 0.3852, 0, 0.0658]], "relaxed_in": "r²SCAN+rVV10", "starting_structure": "a calculated one from the Alexandria database"}, "values": {"refractive_index_at_long_wavelengths": 3.26, "electronic_permittivity": 10.6, "refractive_index_at_589_nm": 4.21, "refractive_index_at_589_nm_by_polarisation": {"along b": 4.14, "at 6° from a": 4.21, "nearly perpendicular to the ab plane": 4.29}, "birefringence_at_long_wavelengths": 0.036, "birefringence_at_589_nm": 0.153, "abbe_number": null, "onset_of_direct_absorption_at_1_per_μm_eV": 1.88, "onset_above_band_gap_eV": 0.3, "onset_of_direct_absorption_at_10_per_μm_eV": 2.31, "direct_absorption_at_589_nm_per_μm": 3.5, "efficiency_of_an_ideal_solar_cell_0.5_μm_thick_by_direct_absorption_percent": 23.8}, "ground_state": {"method": "r²SCAN+rVV10", "program": "dft", "energy_above_hull_meV_per_atom": 11, "magnetic_order": "none"}, "notes_on_the_results": {"notes": ["Every transition is moved up by 0.20 eV, which makes the least direct gap 1.63 eV, as in HSE06. The band gap in HSE06 is 1.58 eV, and without phonons nothing is absorbed between the two.", "The transition across r²SCAN+rVV10's least direct gap, at a point near k = (0.12, 0, −0.12), is weak: its Kane energy 2|p|²/m is 0.36 eV, as a mean over polarisations. The first transition at that point whose mean Kane energy is 1 eV or more lies 1.25 eV higher.", "Some polarisation reaches 1 per μm at 1.63 eV, and at 2.15 eV all of them do, a spread of 0.51 eV. The first polarisation lies at 28° from c and the last along b, 90° apart.", "Up to 9 eV, the mean ε₂, smoothed by 0.1 eV, has a peak of 21 at 3.4 eV.", "Light of 589 nm lies above the direct gap, so the index there is the real part of a complex one, which we haven't tested and which can change fast with the wavelength. The mean index rises by 0.8176 from 656 to 486 nm, for an Abbe number of 3.9, which doesn't count, since the crystal absorbs at or near those wavelengths.", "Sunlight (AM1.5G) offers 26.2 mA/cm² above the band gap of 1.58 eV, of which a film 500 nm thick on a mirror, with no reflection at its front, absorbs 20.3. With only the radiative loss of a perfect absorber with that gap, a film's efficiency would be 23.8%.", "Spin–orbit coupling, which is left out, narrows the least direct gap by 0.36 eV, and may move the onsets by as much. The absorption at 589 nm could then be much stronger. A solar cell's efficiency could be far from this one."]}, "run_times": {"this_property": ["HSE06 single point with band energies (9 atoms, 54 k-points, bands at 6 k-points): 53 s on 16 vCPUs (Intel Xeon).", "r²SCAN+rVV10 single point with independent-particle optics (9 atoms, 60 k-points, 132 bands, k·p interpolation between the k-points): 62 s on 4 vCPUs (AMD EPYC).", "r²SCAN+rVV10 single point with independent-particle optics (9 atoms, 60 k-points, 1 k-point for the optics, 28 empty bands): 32 s on 4 vCPUs (AMD EPYC).", "Together these used 20 vCPU-minutes."]}}